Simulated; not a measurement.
{"formula": "VRh6Ge", "space_group": "P4/mmm", "property": "optical response and colour of a metal", "method": {"name": "r²SCAN", "program": "dft", "known_error": "In our tests on 21 metals, its reflectance near 633 nm missed the measured one by 4 percentage points in the median, but by 19 to 28 in copper, TiN and AuAl₂, and in an earlier test by 38 in VN."}, "notes": ["The spectrum is that of independent particles, without local fields or spin–orbit coupling. The free electrons' damping isn't calculated, but taken as 0.1 eV. The transitions between bands are smeared by 0.1 eV, and their lifetimes, which would smooth peaks and dips, are left out.", "A reflectance is a flat surface's at normal incidence, and the colour is that of its mirror reflection in daylight. They and ε are means over polarisations. The film is free-standing and has that mean ε, and the sunlight is AM1.5G. The sphere is far smaller than the wavelength, and a value for a range is a mean over photon energy.", "The lowest plasmon is taken as the first energy at which ε₁ rises through zero with an ε₂ under 2, or under 5 if that zero is sharp. The strongest peak of energy loss can lie far higher. Over 8 eV ε₁ often grazes zero, so the plasmon can be many eV wide, and another zero could have counted. Its energy hasn't been tested against measurement."], "values": {"unscreened_plasma_energy_of_free_electrons_eV": 4.76, "polarisation_of_plasmon_and_onset": "none, as they are those of the mean ε", "lowest_plasmon_eV": 23.06, "interband_onset_eV": null, "reflectance_percent": {"450 nm": 72, "550 nm": 74, "633 nm": 72, "650 nm": 73}, "permittivity_at_633_nm": {"ε1": -15, "ε2": 53}, "interband_ε2": {"0.5 eV": 57, "0.75 eV": 46, "1 eV": 67, "1.25 eV": 68, "1.5 eV": 70, "2 eV": 51, "3 eV": 20, "5 eV": 6.8}, "plasmonic_quality_−ε1/ε2_at_633_nm": 0.28, "colour_CIELAB": {"L*": 89, "a*": -1, "b*": 1, "C*": 1}, "sunlight_absorbed_by_an_opaque_piece_percent": 29, "daylight_through_a_10_nm_film_percent": 7, "width_of_hyperbolic_range_eV": 0.0, "absorption_of_a_small_sphere_in_water_um2_per_um3": {"400 to 700 nm": 7.0, "700 to 1350 nm": 1.9}, "mean_interband_ε2_from_800_to_2500_nm": 61}, "structure": {"cell": {"a": 5.372, "c": 3.775}, "sites": [["V", "1a", 0, 0, 0], ["Rh", "2f", 0, 0.5, 0], ["Rh", "4k", 0.2455, 0.2455, 0.5], ["Ge", "1c", 0.5, 0.5, 0]], "relaxed_in": "r²SCAN", "starting_structure": "a calculated one from the Alexandria database"}, "ground_state": {"method": "r²SCAN", "program": "dft", "energy_above_hull_meV_per_atom": 40, "magnetic_order": "none"}, "notes_on_the_results": {"notes": ["The free electrons' plasma energy is 4.76 eV (4.7 across c and 4.8 along c). The mean ε₁ first rises through zero at 0.65 eV, but with an ε₂ of 53 that is too damped to count as a plasmon. The lowest zero that is sharp, or has little loss, is the plasmon at 23.06 eV.", "Up to 8 eV, the mean ε₂ of the transitions between bands has a local peak of 71 at 1.4 eV. It is already over 1 at 0.3 eV, the lowest energy that is looked at, so no onset is given. A clear window, in which it stays under 1 just above the plasmon, is looked for only where the plasmon lies under 5 eV.", "The absorption of a small sphere of it in water has no strong, clear peak between 0.5 and 5 eV, but rises to 74 μm² per μm³ by 5 eV. The sphere's plasmon needs ε₁ near −3.5 and a small ε₂.", "From 1.58 eV to 1.65 eV, ε₁ is negative for one polarisation and positive for another, and that is the widest of several such stretches. But to count as hyperbolic it has to be larger in size than ε₂ in both, and no such range is 0.05 eV wide. Within that stretch it comes nearest at 1.62 eV, where ε is 3.0 + 71i across c and −2.1 + 68i along c."]}, "run_times": {"this_property": ["r²SCAN single point with independent-particle optics (8 atoms, 512 k-points, 137 bands, k·p interpolation between the k-points): 2.3 min on 4 vCPUs (Intel Xeon)."]}}